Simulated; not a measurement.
{"formula": "KLiSnF6", "space_group": "P-31c", "property": "electric field gradients and quadrupole couplings", "method": {"name": "r²SCAN", "program": "dft", "known_error": "In our tests on 74 crystals, 83 quadrupole couplings of various elements lay typically 10% from the measured ones, and within 25% four times in five, though small ones can be far off."}, "notes": ["The gradients are for atoms at rest. Vzz is the tensor's principal value of largest size. A coupling is the size of eQVzz/h, for the isotope's tabulated quadrupole moment Q (Stone, IAEA, INDC(NDS)-0833, 2021).", "Spin–orbit coupling is left out, which can move the gradients at and beside Sn. In our tests it moved some heavy elements' by next to nothing, and Bi's in Bi₂Se₃ by over half.", "The remaining notes are on the crystal's structure and ground state.", "The gap of a halide in r²SCAN is typically 25 to 35% too narrow, by our tests."], "values": {"sites": {"K": {"Vzz_1e21_V_per_m2": -1.57, "asymmetry": 0.0, "isotope": "39K", "quadrupole_coupling_size_MHz": 2.3, "highest_NQR_line_MHz": 1.15}, "Li": {"Vzz_1e21_V_per_m2": -0.038, "asymmetry": 0.0, "Vzz_axis": "along c", "isotope": "7Li", "quadrupole_coupling_size_MHz": 0.036, "highest_NQR_line_MHz": 0.018}, "Sn": {"Vzz_1e21_V_per_m2": 2.12, "asymmetry": 0.0}, "F": {"Vzz_1e21_V_per_m2": 10.4, "asymmetry": 0.15}}}, "structure": {"cell": {"a": 5.313, "c": 11.498}, "sites": [["K", "2b", 0, 0, 0], ["Li", "2c", "1/3", "2/3", 0.25], ["Sn", "2d", "2/3", "1/3", 0.25], ["F", "12i", 0.0091, 0.3773, 0.6539]], "relaxed_in": "r²SCAN", "starting_structure": "a calculated one from the Alexandria database"}, "ground_state": {"method": "r²SCAN", "program": "dft", "energy_above_hull_meV_per_atom": 14, "magnetic_order": "none"}, "run_times": {"this_property": ["r²SCAN single point with electric field gradients (18 atoms, 196 k-points): 19 s on 4 vCPUs (Intel Xeon)."]}}